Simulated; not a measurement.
{"formula": "MgCo6AsP3", "space_group": "Amm2", "property": "Bader charges", "method": {"name": "r²SCAN, with Bader's analysis of the density", "program": "our DFT code", "known_error": "In our tests on over 100 crystals, our DFT code's and VASP's mean charges of an element differed by 0.01 e in the median, and by about 0.3 e at most, in perchlorates, where our DFT code's match a calculation with all the electrons."}, "notes": ["Sites are numbered by element in the order of the structure's list, and are given only where an element's atoms differ by 0.05 e or more.", "A Bader charge is not an oxidation state: in a salt it's usually smaller, and in an alloy it also counts how the atoms share the space.", "Our own script averages the atoms' charges, and gives any maximum of the density on a bond between two like atoms of a non-metal or metalloid to those atoms.", "Electrons between the atoms, as in an electride, count as an atom's unless the density has a maximum there.", "The remaining notes are on the crystal's structure and ground state.", "r²SCAN puts the magnetic metals Cr, Fe and Co too low in energy beside many of their compounds, so one that has been made can seem unstable, most of all where that element is among its competing phases.", "r²SCAN can give a metal moments that are too large, or that the real one lacks, and can choose the wrong order."], "caution": "The crystal's structure or ground state is in some doubt; see the notes after the results.", "structure": {"cell": {"a": 3.382, "b": 6.624, "c": 11.328}, "sites": [["Mg", "2a", 0, 0, 0], ["Co", "2a", 0, 0, 0.4733], ["Co", "2b", 0.5, 0, 0.8106], ["Co", "4d", 0, 0.2067, 0.2816], ["Co", "4e", 0.5, 0.1917, 0.6071], ["As", "2b", 0.5, 0, 0.1919], ["P", "2a", 0, 0, 0.6758], ["P", "4e", 0.5, 0.2222, 0.4166]], "relaxed_in": "r²SCAN", "starting_structure": "a calculated one from the Open Quantum Materials Database"}, "values": {"mean_charges_e": {"Mg": 1.67, "Co": 0.13, "As": -0.54, "P": -0.63}, "charges_of_unlike_sites_e": {"Co1": 0.28, "Co2": 0.0, "Co3": 0.22, "Co4": 0.03, "P1": -0.55, "P2": -0.67}, "mean_basin_volumes_Å3": {"Mg": 5.3, "Co": 10.4, "As": 16.8, "P": 14.1}}, "ground_state": {"method": "r²SCAN", "program": "our DFT code", "energy_above_hull_meV_per_atom": 49, "magnetic_order": "ferromagnetic", "kind_of_order_is_decided_in_this_method": false}, "notes_on_the_results": {"notes": ["The remaining notes are on the crystal's structure and ground state.", "The magnetic order is undecided, since the lowest states are too close to rank with confidence."]}, "run_times": {"this_property": ["Our DFT code, r²SCAN single point with Bader charges (11 atoms, 768 k-points, spin-polarised): 2.5 min on 16 vCPUs (AMD EPYC)."]}}